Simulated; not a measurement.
{"formula": "Ti10CoSnSb4", "space_group": "I422", "property": "magnetic moments under pressure", "method": {"name": "r²SCAN, from cells of slightly less and more volume with the shape and atoms relaxed, at 0 K", "program": "dft", "known_error": "In our tests of r²SCAN on three strongly magnetic metals, the net moment's fall with pressure was within 12% of the measured one in two of them, but three times too small in YFe₂, and in 29 crystals whose d ln m/d ln V was 1 or more, another meta-GGA found no magnetic order in half, and typically differed by a factor of two in the rest."}, "notes": ["The values leave out spin–orbit coupling.", "The remaining notes are on the crystal's structure and ground state.", "r²SCAN puts the magnetic metals Cr, Fe and Co too low in energy beside many of their compounds, so one that has been made can seem unstable, most of all where that element is among its competing phases.", "r²SCAN can give a metal moments that are too large, or that the real one lacks, and can choose the wrong order."], "values": {"log_moment_slope_with_log_volume": 2.05, "hydrostatic_bulk_modulus_GPa": 124}, "structure": {"cell": {"a": 10.457, "c": 5.234}, "sites": [["Ti", "4c", 0, 0.5, 0], ["Ti", "16k", 0.0752, 0.2188, 0.2381], ["Co", "2a", 0, 0, 0], ["Sn", "2b", 0, 0, 0.5], ["Sb", "8j", 0.1634, 0.6634, 0.25]], "relaxed_in": "r²SCAN", "starting_structure": "a calculated one, made by putting other elements into a structure from the Materials Project or the Crystallography Open Database and relaxing it with the learned potential PET-OMat"}, "ground_state": {"method": "r²SCAN", "program": "dft", "energy_above_hull_meV_per_atom": 12, "magnetic_order": "ferromagnetic"}, "notes_on_the_results": {"notes": ["With 2% less and more volume (steps of 0.02 in ln V), and the shape and atoms relaxed, in the same magnetic order, the pressure changes by +2.60 and −2.38 GPa, which is a bulk modulus of 124 GPa. Each 1% of volume changes a by 0.29% and c by 0.42%.", "The integral of the spin density's size, which is 0.19 μB per atom, changes by −3.98% when squeezed and by +4.20% when stretched, so d ln m/d ln V is 2.05. The net moment changes by −0.070 and +0.077 μB per formula unit."]}, "run_times": {"this_property": ["r²SCAN relaxation in a fixed cell, 5 runs (16 atoms, 320 k-points, spin-polarised): from 60 s (2 steps) to 3.4 min (3 steps) on 16 vCPUs (Intel Xeon), summing to 8.9 min."]}}